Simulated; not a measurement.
{"formula": "V3O3(PO4)2", "space_group": "P2_1/c", "property": "effective masses", "method": {"name": "r²SCAN+U without spin–orbit coupling or phonons, as the bare bands' conductivity masses, averaged over each edge's carriers at 300 K", "program": "The DFT code and BoltzTraP2 26.3.1"}, "notes": ["A carrier's mass is the harmonic mean over directions.", "The distance to the next band is the least at one k-point, among the states within 0.1 eV of the edge.", "A density-of-states mass is that of one band with both spins which would hold as many carriers.", "The moments are held in their order, which a real crystal may have lost at 300 K. Another order, even of nearly the same energy, can halve or double a heavy mass.", "Values are capped at 50 mₑ. A heavier mass is only rough, and the interpolation's noise can make it far too light.", "These masses can depend strongly on the U, and with the same U two codes differed by a quarter in one of our tests. Real carriers in such a crystal may hop as small polarons, which are left out.", "Coordinates of k are in the reciprocal axes of the conventional cell.", "The remaining notes are on the crystal's structure and ground state.", "r²SCAN+U can choose the wrong magnetic order, or give one to a crystal that really has none.", "A U can give moments to a compound with one d electron that really has none, as it does the metal SrVO₃, and VO₂, whose ions really pair."], "caution": "Some of these results are doubtful; see the notes after them.", "values": {"electron_mass_mₑ": 12, "electron_masses_by_direction_mₑ": {"at 14° from [101]": 6.5, "at 3° from [10−1]": 16, "along b": 27}, "electron_density_of_states_mass_mₑ": 6.7, "effective_density_of_conduction_states_at_300_K_per_cm3": 4.3e+20, "conduction_bottom_at": "zone-boundary point k = (0.5, 0, 0)", "distance_to_the_next_conduction_band_of_its_spin_eV": 0.0, "distance_to_the_conduction_bottom_of_the_other_spin_eV": 0.86, "hole_mass_mₑ": 9.5, "hole_masses_by_direction_mₑ": {"along b": 3.4, "at 14° from [10−1]": "over 50", "at 4° from [101]": "over 50"}, "hole_density_of_states_mass_mₑ": 7.9, "effective_density_of_valence_states_at_300_K_per_cm3": 5.6e+20, "valence_top_at": "Γ", "distance_to_the_next_valence_band_of_its_spin_eV": 0.0, "distance_to_the_valence_top_of_the_other_spin_eV": 1.28}, "structure": {"cell": {"a": 11.947, "b": 6.722, "c": 9.965, "beta": 91.72}, "sites": [["V", "4e", 0.1688, 0.1922, 0.2291], ["V", "4e", 0.2493, 0.6711, 0.1331], ["V", "4e", 0.3287, 0.2033, 0.022], ["P", "4e", 0.0844, 0.7113, 0.8772], ["P", "4e", 0.4128, 0.713, 0.3892], ["O", "4e", 0.04, 0.2269, 0.1251], ["O", "4e", 0.088, 0.0024, 0.3306], ["O", "4e", 0.1239, 0.7285, 0.0261], ["O", "4e", 0.1541, 0.6509, 0.2907], ["O", "4e", 0.2475, 0.2444, 0.3791], ["O", "4e", 0.2497, 0.1025, 0.6324], ["O", "4e", 0.2532, 0.0275, 0.1289], ["O", "4e", 0.3397, 0.6544, 0.9753], ["O", "4e", 0.3737, 0.7331, 0.2401], ["O", "4e", 0.4072, 0.0045, 0.9277], ["O", "4e", 0.4652, 0.2124, 0.6013]], "relaxed_in": "r²SCAN+U (U = 1 eV on V)", "starting_structure": "a calculated one from the Alexandria database"}, "ground_state": {"method": "r²SCAN+U", "program": "dft", "energy_above_hull_meV_per_atom": 39, "magnetic_order": "ferromagnetic", "kind_of_order_is_decided_in_this_method": false}, "notes_on_the_results": {"notes": ["The valence band comes within 0.02 eV of its top at the zone-boundary point k = (0.5, 0, 0) too.", "Holes, whose edge lies at Γ: 3.36 mₑ along b, 82 at 14° from [10−1] and 180 at 4° from [101], with a harmonic mean of 9.51. Their band comes within 0.02 eV of that edge at the zone-boundary point k = (0.5, 0, 0), where the gap counts as direct. Their density-of-states mass, that of one band with both spins which would hold as many carriers as all their valleys do, is 7.93 mₑ. At the edge's own wavevector, the next band of its spin lies 0.03 eV lower. Among the states within 0.1 eV of the edge, that vertical distance falls to zero. The other spin's edge lies about 1.28 eV lower.", "The gap of these bands, 0.81 eV, is well under HSE06's, 2.38, but HSE06 can overstate the gaps of such compounds, so either may be the nearer.", "The remaining notes are on the crystal's structure and ground state.", "The magnetic order is undecided, since the lowest states are too close to rank with confidence.", "The gap depends on the order: in r²SCAN+U and on the same k-points, another state, with opposed spins and no net moment, has a gap that is 0.06 eV wider."], "on_the_method": {"known_error": "We have no test on magnets or on bands as narrow as its electrons' and holes', whose masses depend strongly on the functional and the U, and whose real carriers often hop as small polarons."}}, "run_times": {"this_property": ["r²SCAN+U single point with band energies, 8 runs (64 atoms, 48 k-points, spin-polarised): from 62 s (bands at 2 k-points) to 5.6 min (bands at 160 k-points) on 16 vCPUs, summing to 26 min.", "BoltzTraP2, band interpolation and Boltzmann transport (64 atoms, 18 bands, 385 irreducible k-points): 5 s on 4 vCPUs (AMD EPYC).", "Together these used 6.9 vCPU-hours."]}}